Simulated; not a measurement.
{"formula": "Gd2CBr2", "space_group": "P-3m1", "property": "band gap", "method": {"name": "HSE06, without phonons or spin–orbit coupling", "program": "dft", "known_error": "In our tests on 27 semiconductors to which it gave under 1 eV, HSE06 missed the measured gap by 0.2 eV on average."}, "notes": ["The least direct gap is taken within one spin.", "HSE06 with spin–orbit coupling isn't set up here for magnets.", "The remaining notes are on the crystal's structure and ground state.", "r²SCAN+rVV10 can choose the wrong magnetic order, or give one to a crystal that really has none."], "caution": "The crystal's structure or ground state is in some doubt; see the notes after the results.", "values": {"band_gap_eV": 0.97, "gap_type": "indirect", "valence_top_at": "Γ", "conduction_bottom_at": "M", "least_direct_gap_eV": 1.05, "least_direct_gap_at": "M", "band_gap_with_spin_orbit_eV": null}, "structure": {"cell": {"a": 3.794, "c": 9.787}, "sites": [["Gd", "2d", "1/3", "2/3", 0.1387], ["C", "1a", 0, 0, 0], ["Br", "2d", "1/3", "2/3", 0.6635]], "relaxed_in": "r²SCAN+rVV10", "starting_structure": "a calculated one from the Alexandria database"}, "ground_state": {"method": "r²SCAN+rVV10", "program": "dft", "energy_above_hull_meV_per_atom": 15, "band_gap_eV": 0.54, "magnetic_order": "ferromagnetic", "kind_of_order_is_decided_in_this_method": false}, "notes_on_the_results": {"notes": ["Both edges belong to the majority spin.", "The remaining notes are on the crystal's structure and ground state.", "The magnetic order is undecided, since the lowest states are too close to rank with confidence.", "The gap depends on the order: in r²SCAN+rVV10 and on the same k-points, another state, with opposed spins and no net moment, has a gap that is 0.44 eV wider."]}, "run_times": {"this_property": ["HSE06 single point with band energies, 2 runs (5 atoms, 72 k-points, bands at 1 k-point, spin-polarised): 21 to 22 s each on 16 vCPUs (Intel Xeon).", "PBEsol+U single point, 2 runs (5 atoms, 36 k-points, spin-polarised): 5 s each on 4 vCPUs (Intel Xeon).", "PBEsol+U search for the lowest filling of the orbitals (5 atoms, 36 k-points, spin-polarised, light settings): 4 s on 4 vCPUs (Intel Xeon).", "Together these used 12 vCPU-minutes."]}}